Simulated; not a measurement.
{"formula": "Ba2Au5Ga4", "space_group": "Fmmm", "property": "Bader charges", "method": {"name": "r²SCAN, with Bader's analysis of the density", "program": "our DFT code", "known_error": "In our tests on over 100 crystals, our DFT code's and VASP's mean charges of an element differed by 0.01 e in the median, and by about 0.3 e at most, in perchlorates, where our DFT code's match a calculation with all the electrons."}, "notes": ["Sites are numbered by element in the order of the structure's list, and are given only where an element's atoms differ by 0.05 e or more.", "A Bader charge is not an oxidation state: in a salt it's usually smaller, and in an alloy it also counts how the atoms share the space.", "Our own script averages the atoms' charges, and gives any maximum of the density on a bond between two like atoms of a non-metal or metalloid to those atoms.", "Electrons between the atoms, as in an electride, count as an atom's unless the density has a maximum there.", "The values leave out spin–orbit coupling."], "values": {"mean_charges_e": {"Ba": 1.35, "Au": -0.85, "Ga": 0.39}, "charges_of_unlike_sites_e": {"Au1": -0.85, "Au2": -0.77, "Au3": -0.93}, "mean_basin_volumes_Å3": {"Ba": 27.8, "Au": 26.2, "Ga": 17.3}}, "structure": {"cell": {"a": 6.263, "b": 10.988, "c": 14.873}, "sites": [["Ba", "8i", 0, 0, 0.3611], ["Au", "4a", 0, 0, 0], ["Au", "8e", 0.25, 0.25, 0], ["Au", "8f", 0.25, 0.25, 0.25], ["Ga", "16m", 0, 0.161, 0.1269]], "relaxed_in": "r²SCAN", "starting_structure": "a calculated one from the Alexandria database"}, "ground_state": {"method": "r²SCAN", "program": "our DFT code", "energy_above_hull_meV_per_atom": 64, "magnetic_order": "none"}, "run_times": {"this_property": ["Our DFT code, r²SCAN single point with Bader charges (11 atoms, 8×8×8 k-mesh): 14 s on 16 vCPUs (AMD EPYC)."]}}